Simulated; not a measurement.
{"property": "capture of carriers at a defect's level", "host": "zinc-blende GaP", "formula": "GaP", "space_group": "F-43m", "defect": "an interstitial Ga", "symbol": "Ga_i", "level": "(+1/0)", "series": ["Capture at the levels of Ga_i in zinc-blende GaP", "Capture at the (+1/0) level of Ga_i in zinc-blende GaP, alone and with a neighbouring defect", "Capture at the (+1/0) level of interstitials in zinc-blende GaP", "Capture at the (+1/0) level of interstitial Ga, in several hosts"], "method": "Every value is calculated by DFT, and not measured, in our plane-wave PAW DFT code. Each is under its method's name: the screened hybrid HSE06; DD-r²SCAN, which is r²SCAN with a share of 1/ε∞ = 0.107 of unscreened exact exchange; the middle-range hybrid HISS; or plain r²SCAN, whose gap is too narrow. The cell has 216 sites, on r²SCAN's lattice, with one mean-value k-point and smooth cutoffs centred on 300 eV (HSE06 and HISS) and 360 eV (DD-r²SCAN and r²SCAN). Each charge's start came from a search of many sites, shapes and spins in r²SCAN and HSE06. HSE06 relaxed those starts. To find two states that a downhill path joins, one charge's structure is then given the other charge and relaxed. Each method relaxed both states at those spins, and followed each along the line through the minima, with closed shells kept unpolarised. Lower electronic states were searched for at both minima's structures, and not at the other points. The points take a looser SCF tolerance than the default, which moved a test's energy by under 0.2 meV. Where the carrier leaves its orbital on the defect, the difference of the two curves is extended as a straight line. Levels have Kumagai and Oba's correction (Phys. Rev. B 89, 195205), and count from that method's own band edges. The ions beyond the cell are added, as a second vibration that a point charge displaces, to the relaxation energies, Huang–Rhys factors, light, barriers and cross-sections. Cross-sections follow Alkauskas, Yan and Van de Walle (Phys. Rev. B 90, 075202), on each method's anharmonic curves. All take HSE06's electron–phonon coupling with the bands within 26 meV of the edge, uncorrected for the cell's charge, and a point charge's Sommerfeld factor at HSE06's harmonic mean mass. That analysis is by our own code. There is no spin–orbit coupling, dispersion term, vibrational entropy or narrowing of the gap by vibrations.", "lab_check": {"result": "This kind missed most of the marks that were set before it was compared with measurements. Only its levels passed. The figures are HSE06's, mostly for Si, Ge and GaN, and no gate oxide or silicon nitride was checked.", "levels": "Passed in HSE06 and DD-r²SCAN, and missed in the other two. 55 of 57 were found, and missed by 0.13 eV on average (10% of the gap), and by up to 0.67. DD-r²SCAN's missed by 0.13, HISS's by 0.18 and r²SCAN's by 0.28. Differences within a host missed by 0.14 eV, which is 90% of their mean size, though those over 0.2 eV had the right sign in 93% of pairs. The only three in oxides (Ga₂O₃ and ZnO) were all about 0.4 eV too shallow (34 to 71% of their depth). HSE06's gaps of GaN and AlN are 8% too narrow, and the other hybrids' 5 to 16% too wide. Oxides' gaps may be further off.", "relaxation_energies": "Missed. 20 were too large by 0.17 eV on average (53% of the measured mean), as an offset and not a factor, and the other hybrids' were larger still. In GaN about 0.07 eV of that comes from how the measured ones are defined. Changes within a host were good to 28%, and those over 0.1 eV had the right sign in 96% of pairs. Ten phonon energies were 37% too low, largely as they leave out the ions beyond the cell.", "light": "Missed. All 16 energies were too low, by 0.45 eV on average (17%; DD-r²SCAN's missed by 12% and HISS's by 11%) and by up to 1.3 in ZnO, though changes over 0.2 eV within a host all had the right sign. Ten widths in GaN were within 11% on average, but their order was unreliable.", "cross_sections": "Missed badly. 30 of 44 got a value. The 16 that release under three times their relaxation energy were off by a median factor of 10, and by up to 10⁵. The other 14 were off by a median factor of about 6,000, and by up to 10¹⁰ or more, nearly all too low, as were all 7 at attractive centres.", "barriers": "Missed. The cross-sections' own had a value for only 11, which missed by 0.02 eV on average, or as much as their size. Of the 16 classical barriers on the curves, 8 were under 0.1 eV, and the rest were 0.12 to 2.3 eV. So a high barrier or a small cross-section here doesn't show that the real capture is slow."}, "known_error": "A random sample, of 69 levels of 25 defects, was repeated in HSE06 in a cell about twice as large, at one k-point. In gaps over 2 eV the levels moved by 0.3% of the gap on average, the relaxation energies by 1.5% of their mean and the barriers by 5% of theirs. In narrower gaps those were 1.3%, 7% and 27%, the last mostly in a few cases. Cross-sections typically moved under twofold, but at worst by over 10⁵ (in Ge). By the later, fuller set of those repeats, about one in nine distances between the minima, and one in seven Huang–Rhys factors, moved by 10% or more. Searching 26 crossings in all coordinates changed their barriers by about 20% of their mean, and lowered 5 by over 0.1 eV. In a small cell, VASP's HSE06 repeated 172 sums of the two relaxation energies to 0.3% of their mean in the wider gaps, and to 0.5% in the narrower. In one more it ended in another electronic state, and was 55% higher. A barrier that rests on an extended curve is rough. Searching 47 defects again, with three times the random moves, found a state that was over 0.1 eV lower at 5 of their 154 stable charges (3%), all in oxides.", "definitions": "Q is the mass-weighted distance along the straight line from the higher charge's minimum (x = 0) to the lower's (x = 1). A charge's relaxation energy is its energy at the other's structure above its own minimum. Its phonon energy is from the cell's curvature along Q about that minimum, and its Huang–Rhys factor counts the phonons in its relaxation. A barrier on the curves is the least classical energy at which the two states meet, with the carrier at its band's edge. Tunnelling or a crossing off the line can make a real activation energy far lower, and a repulsive centre's field adds to it. Marcus's is (released − λ)²/4λ, for the mean relaxation energy λ, where the two are within twofold. A capture is inverted if it releases more than the final charge's relaxation energy. Light's energies are vertical ones, between the level and that band's edge. They're given where they lie in the gap and both charges keep the carrier on the defect, and don't show that it glows. A width is at half height, for a Gaussian. It takes one vibration along the line for all those in the cell, and so is narrower than they would give wherever soft and stiff ones both take part. A cross-section is for direct capture by many phonons alone, into one final structure, and is the coefficient over √(3kT/m), with the density-of-states mass. It leaves out capture through excited or hydrogen-like states, other vibrations, Auger capture and light, so a real one can be far larger. The carrier is taken to be in its band, though many oxides trap holes by themselves. A host's atom between the sites, with an empty site beside it, has sometimes just swung aside by about 1 Å, with its bonds whole. A small v is a vacancy.", "notes_with_values_in_HSE06_unless_they_name_another_method": ["Some of these results are doubtful; see the notes after them."], "band_gap_eV": {"HSE06": 2.26, "DD-r²SCAN": 2.35, "HISS": 2.54, "r²SCAN": 1.85}, "level_above_valence_band_eV": {"HSE06": 2.09, "DD-r²SCAN": 2.06, "HISS": 2.31, "r²SCAN": 1.76}, "distance_between_the_minima_u½Å": {"HSE06": 11.78, "DD-r²SCAN": 11.73, "HISS": 11.66, "r²SCAN": 11.7}, "longest_move_of_an_atom_Å": {"HSE06": 1.18, "DD-r²SCAN": 1.16, "HISS": 1.15, "r²SCAN": 1.16}, "part_of_each_relaxation_energy_from_ions_beyond_the_cell_eV": 0.02, "states": [{"charge": 1, "net_spin_μB": 0, "structure_in_HSE06": "One Ga lies between the sites, with 4 Ga at 2.58 Å and 6 P at 2.76 Å.", "relaxation_energy_eV": {"HSE06": 1.03, "DD-r²SCAN": 1.02, "HISS": 1.06, "r²SCAN": 0.99}, "phonon_energy_meV": {"HSE06": 19, "DD-r²SCAN": 19, "HISS": 19, "r²SCAN": 18}, "Huang_Rhys_factor": {"HSE06": 54.0, "DD-r²SCAN": 54.0, "HISS": 55.0, "r²SCAN": 53.0}}, {"charge": 0, "net_spin_μB": 1, "structure_in_HSE06": "One Ga lies between the sites, with 3 P at 2.30 to 2.43 Å and 2 Ga at 2.66 to 2.93 Å. One Ga lies between the sites, with 3 P at 2.38 to 2.62 Å and 4 Ga at 2.66 to 2.76 Å. A 4-fold site of Ga is empty, 1.27 Å from the Ga and 1.75 Å from the Ga. Those two atoms are 2.66 Å apart.", "relaxation_is_a_rough_one_from_an_extended_curve_in": "HSE06, DD-r²SCAN, HISS and r²SCAN", "relaxation_energy_eV": {"HSE06": 0.65, "DD-r²SCAN": 0.72, "HISS": 0.76, "r²SCAN": 0.58}, "phonon_energy_meV": {"HSE06": 11, "DD-r²SCAN": 12, "HISS": 12, "r²SCAN": 11}, "Huang_Rhys_factor": {"HSE06": 56.0, "DD-r²SCAN": 60.0, "HISS": 61.0, "r²SCAN": 51.0}}], "electron_capture": {"reaction": "Ga_i(+1) + e⁻ → Ga_i(0)", "centre": "attractive", "energy_released_eV": {"HSE06": 0.17, "DD-r²SCAN": 0.3, "HISS": 0.23, "r²SCAN": 0.08}, "barrier_rests_on_an_extended_curve_in": "HSE06, DD-r²SCAN, HISS and r²SCAN", "Marcus's_barrier_eV": {"HSE06": 0.13, "DD-r²SCAN": 0.09, "HISS": 0.13, "r²SCAN": 0.16}, "absorbed_light_that_frees_the_carrier_eV": {"HSE06": 1.2, "DD-r²SCAN": 1.32, "HISS": 1.29, "r²SCAN": 1.08}, "doubts_on_the_cross_section": "An attractive centre often captures much faster through its hydrogen-like states.", "direct_multiphonon_cross_section_at_300_K_cm²": {"HSE06": 5.7e-17, "DD-r²SCAN": 5.6e-16, "HISS": 3.3e-17, "r²SCAN": 1.7e-17}, "its_range_among_the_hybrids_in_decades": 1.2, "in_HSE06": {"coupling_eV_per_u½Å": 0.01, "coupling_taken_at": "Ga_i(0)", "Sommerfeld_factor_at_300_K": 7.9, "coefficient_at_300_K_cm³_per_s": 1.1e-09, "cross_section_cm²": {"150 K": 1.6e-20, "450 K": 6.7e-16}, "its_activation_energy_near_300_K_eV": 0.2}}, "hole_capture": {"reaction": "Ga_i(0) + h⁺ → Ga_i(+1)", "centre": "neutral", "energy_released_eV": {"HSE06": 2.09, "DD-r²SCAN": 2.06, "HISS": 2.31, "r²SCAN": 1.76}, "barrier_on_the_curves_eV": {"HSE06": "not found, as the level stops moving", "DD-r²SCAN": "not found, as the level stops moving", "HISS": "not found, as the level stops moving", "r²SCAN": "not found, as the level stops moving"}, "Marcus's_barrier_eV": {"HSE06": 0.47, "DD-r²SCAN": 0.41, "HISS": 0.54, "r²SCAN": 0.31}, "emitted_light_eV": {"HSE06": 1.06, "DD-r²SCAN": 1.04, "HISS": 1.25, "r²SCAN": 0.77}, "its_width_at_0_K_eV": {"HSE06": 0.13, "DD-r²SCAN": 0.13, "HISS": 0.14, "r²SCAN": 0.12}, "no_cross_section": "The curves give none."}, "agreement_between_methods": {"the_level_lies": {"in the gap's upper half": "HSE06, DD-r²SCAN, HISS and r²SCAN"}, "the_electron's_capture_is": {"not inverted": "HSE06, DD-r²SCAN, HISS and r²SCAN"}, "the_hole's_capture_is": {"inverted": "HSE06, DD-r²SCAN, HISS and r²SCAN"}, "range_of_λ_among_the_hybrids_as_percent_of_its_mean": 8}, "atoms_in_HSE06": {"orbital_that_takes_the_carrier": "By Löwdin's projections at x = 0.5 and one k-point, which can make like atoms differ, it has 29% on Ga4 (mostly p), and 13% on the half of the atoms that is furthest from the defect.", "bonds_and_near_distances_that_change_most_Å_from_+1_to_0": ["P3–Ga4 2.458 → 3.796", "P5–Ga1 2.760 → 3.317", "P3–Ga1 2.756 → 2.377", "P6–Ga1 2.760 → 3.091", "P2–Ga1 2.756 → 3.086", "Ga2–Ga1 2.577 → 2.761"], "columns": "atom | place at x = 0, in Å from the defect's middle | move to x = 1, in Å | moments at x = 0 and 1, in μB | Bader charges likewise", "nearest_atoms": ["Ga1 | 0.00 0.00 0.00 | 0.51 -0.28 -0.28 | 0.00 0.04 | 0.45 0.43", "Ga2 | -1.49 -1.49 1.49 | 0.08 0.17 -0.08 | 0.00 0.02 | 0.91 0.95", "Ga3 | 1.49 1.49 1.49 | -0.01 0.02 0.02 | 0.00 0.01 | 0.91 0.93", "Ga4 | 1.49 -1.49 -1.49 | -0.72 -0.66 -0.66 | 0.00 0.30 | 0.91 0.64", "Ga5 | -1.49 1.49 -1.49 | 0.09 -0.08 0.17 | 0.00 0.02 | 0.91 0.95", "P1 | 0.00 -2.75 0.00 | -0.08 -0.05 0.03 | 0.00 0.04 | -0.97 -0.98", "P2 | 0.00 0.00 2.76 | 0.02 0.04 0.00 | 0.00 0.01 | -0.97 -0.96", "P3 | 2.76 0.00 0.00 | 0.07 0.11 0.10 | 0.00 0.01 | -0.97 -1.00", "P4 | 0.00 0.00 -2.76 | -0.07 0.03 -0.05 | 0.00 0.04 | -0.97 -0.99", "P5 | -2.76 0.00 0.00 | -0.02 0.01 0.01 | 0.00 0.00 | -0.97 -0.95", "P6 | 0.00 2.76 0.00 | 0.02 0.00 0.04 | 0.00 0.01 | -0.97 -0.96"]}, "curves_in_HSE06": {"columns": "x | Q in u½Å | the cell's energy in eV above its own minimum, of Ga_i(+1) | of Ga_i(0). Brackets mark a point that the curve leaves out, as one charge's electrons are changing their state there or before it, and a dash one that wasn't obtained.", "points": ["-0.45 | -5.30 | 2.675 | –", "-0.36 | -4.29 | 1.462 | –", "-0.27 | -3.14 | 0.641 | –", "-0.19 | -2.23 | 0.278 | (0.438)", "0.00 | 0.00 | 0.000 | (0.172)", "0.10 | 1.18 | 0.043 | (0.202)", "0.20 | 2.36 | 0.141 | (0.271)", "0.30 | 3.53 | 0.261 | (0.327)", "0.40 | 4.71 | 0.381 | (0.339)", "0.50 | 5.89 | 0.494 | 0.305", "0.60 | 7.07 | 0.599 | 0.237", "0.70 | 8.24 | 0.697 | 0.155", "0.80 | 9.42 | 0.796 | 0.078", "0.90 | 10.60 | 0.900 | 0.021", "1.00 | 11.78 | 1.009 | 0.000", "1.25 | 14.77 | 1.322 | 0.152", "1.51 | 17.77 | (1.751) | 0.524", "1.76 | 20.77 | (2.389) | 1.201", "2.02 | 23.77 | – | 2.239"]}, "host_crystal": {"primitive_cell_Å": ["2.7260 -2.7260 0.0000", "-2.7260 0.0000 -2.7260", "2.7260 2.7260 0.0000"], "supercell_matrix": [[-3, -6, -3], [-3, 0, 3], [-3, 0, -3]], "nearest_image_Å": 16.4, "means_over_directions_in_r²SCAN": {"optical_permittivity": 9.38, "static_permittivity": 11.4, "mean_longitudinal_optical_phonon_meV": 49}, "masses_of_one_band_and_valley_in_HSE06": {"electron": {"density_of_states": 0.38, "harmonic_mean": 0.3}, "hole": {"density_of_states": 0.66, "harmonic_mean": 0.23}}}, "notes_on_the_results": {"notes_with_values_in_HSE06_unless_they_name_another_method": ["Ga_i(0) is never the lowest charge (a negative U), by at least 0.23 eV: +1 and -1 are equal at 1.86 eV from the valence band's edge.", "In HSE06, DD-r²SCAN, HISS and r²SCAN the level stops moving along the line before it reaches the valence band. An excited state, which an extended curve may follow, or other motions could still take it there, so this doesn't show that holes are captured slowly.", "In HSE06, DD-r²SCAN, HISS and r²SCAN an atom moves by over 0.6 Å, so one straight vibration describes the change only roughly.", "In this host bonds that should be equal can come out slightly unequal. "]}, "run_times": ["HSE06 relaxation and search for lower electronic states in our DFT code, 3 runs (217 atoms): 23 to 43 s each on one H100.", "HSE06 in our DFT code: both charges' relaxations, the points of both curves, and the searches for lower electronic states (217 atoms): 340 s on one H100.", "HSE06 relaxation of the perfect supercell, and band edges in the primitive cell, in our DFT code (216 atoms): 12 s on one H100.", "HSE06 electron–phonon couplings with the band edges in our DFT code (217 atoms): 164 s on one H100.", "DD-r²SCAN in our DFT code: both charges' relaxations, the points of both curves, and the searches for lower electronic states (217 atoms): 374 s on one H100.", "DD-r²SCAN relaxation of the perfect supercell, and band edges in the primitive cell, in our DFT code (216 atoms): 23 s on one H200.", "HISS in our DFT code: both charges' relaxations, the points of both curves, and the searches for lower electronic states (217 atoms): 318 s on one H100.", "HISS relaxation of the perfect supercell, and band edges in the primitive cell, in our DFT code (216 atoms): 26 s on one H100.", "r²SCAN in our DFT code: both charges' relaxations, the points of both curves, and the searches for lower electronic states (217 atoms): 2,305 s on 32 vCPUs (AMD EPYC 9755).", "r²SCAN relaxation of the perfect supercell, and band edges in the primitive cell, in our DFT code (216 atoms): 112 s on 32 vCPUs (Intel Xeon)."]}